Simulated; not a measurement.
{"formula": "LiHg2I", "space_group": "Cmcm", "property": "band gap", "method": {"name": "HSE06, without phonons or spin–orbit coupling, but for the values that name the coupling", "program": "dft", "known_error": "In our tests HSE06 closed several narrow gaps, of up to 0.3 eV, and an optical one of 0.75 eV. A zero can also be false where the real crystal has a lower symmetry."}, "notes": ["The calculation keeps the crystal's symmetry, so it could miss a gap that needs orbitals or charges to order, or atoms to pair."], "caution": "The crystal's structure or ground state is in some doubt; see the notes after the results.", "structure": {"cell": {"a": 4.193, "b": 26.152, "c": 4.102}, "sites": [["Li", "4c", 0, 0.2019, 0.25], ["Hg", "4c", 0, 0.5473, 0.25], ["Hg", "4c", 0, 0.9343, 0.25], ["I", "4c", 0, 0.3107, 0.25]], "relaxed_in": "r²SCAN+rVV10", "starting_structure": "a calculated one from the Alexandria database"}, "values": {"band_gap_eV": 0.0, "band_gap_with_spin_orbit_eV": 0.0}, "ground_state": {"method": "r²SCAN+rVV10", "program": "dft", "energy_above_hull_meV_per_atom": 81, "band_gap_eV": 0.0, "band_gap_with_spin_orbit_eV": 0.0, "magnetic_order": "none"}, "notes_on_the_results": {"notes": ["When HSE06 is made self-consistent with spin–orbit coupling, there is still no gap.", "The remaining notes are on the crystal's structure and ground state.", "The crystal's relaxation moved far from the starting structure."]}, "run_times": {"this_property": ["HSE06 single point with band energies (8 atoms, 77 k-points, bands at 5 k-points): 39 s on 16 vCPUs (Intel Xeon).", "r²SCAN+SOC single point with band energies (8 atoms, 120 k-points, with a search for the band edges over many further k-points): 29 s on 16 vCPUs (Intel Xeon).", "HSE06+SOC single point with band energies (8 atoms, 77 k-points, bands at 3 k-points): 3.1 min on 32 vCPUs (Intel Xeon).", "r²SCAN single point, 2 runs (8 atoms): 11 s (42 k-points) and 35 s (384 k-points) on 4 vCPUs (Intel Xeon).", "r²SCAN single point with band energies (8 atoms, 196 k-points, bands at 179 k-points): 22 s on 16 vCPUs (Intel Xeon).", "Together these used 2.1 vCPU-hours."]}}